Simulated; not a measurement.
{"material": "amorphous SiO₂/largely crystalline HfO₂ with an oxide layer of 75% Li and 25% Mo", "family": "dipole layers between amorphous silica and largely crystalline hafnia", "design": {"dopant": "Mo", "codopant": "Li", "share": 75}, "added_cations_1e14_per_cm2": {"Li": 5.44, "Mo": 1.81}, "method": "Learned potentials made this structure. NEP89 quenched the two films, and PET-MAD relaxed them, and then, with every mass set to 25 u, melted the middle of the stack at 5000 K, held it at 3200 K for 4.5 ps, cooled it to 1400 K in 9 ps and then to 100 K, and relaxed it. r²SCAN at 500 eV (PAW, Γ point, dipole correction) then relaxed it for up to 12 steps, towards 0.12 eV/Å. Atoms tagged 0 stayed where the potentials put them, and those tagged 2 moved as one body. The undoped stacks' and crystalline oxides' values were calculated beforehand in the DFT code, with the same PAW files. A threshold shift is the vacuum step of a blank, which is the same stack with a layer of HfO₂, less this stack's.", "check_against_measurements": "This method missed its check: for six elements, differences between mean shifts were 0.32 V off, where 0.25 was allowed and predicting no change gives 0.44. That supports a large change's direction, and not its size. The other quantities are unchecked. No measured shift was compared for Li. No measured shift was compared for Mo.", "limits": "There is no silicon channel, gate metal or fixed charge, and the layer was put at the interface by hand. The potentials have no explicit long-range electrostatics. PET-MAD's energies favour large dipoles more than r²SCAN's do, so it probably exaggerates differences between layers. The slab's free faces can set its gap. The melt's height is fixed by an assumed volume for each oxide, which the added thickness mostly repeats.", "note": "This is one small glass. Its step scatters from glass to glass by 0.6 to 1.2 V, depending on the layer, so only the mean of many is a prediction. A state's shares are as the DFT code divides it among the atoms, and another division would give other shares.", "zero_of_the_shifts": "The blank only adds HfO₂ to HfO₂, which should shift nothing, yet its vacuum step lies 0.26 ± 0.05 V from that of the stack with no layer, for an unknown cause. So the zero of these shifts is unsure by about that much, and those from the blank were mostly more negative than the measured ones.", "threshold_shift_of_all_cells_V": {"mean": -0.818, "standard_error": 0.082, "cells": 128, "mean_from_the_stack_with_no_layer": -0.553}, "r2SCAN": {"vacuum_step_hafnia_less_silica_eV": -1.345, "slab_gap_eV": 1.877, "highest_filled_state_shares": {"O": 0.92, "Si": 0.05, "Hf": 0.0, "Li": 0.02, "Mo": 0.01}, "lowest_empty_state_shares": {"O": 0.36, "Si": 0.01, "Hf": 0.02, "Li": 0.02, "Mo": 0.6}, "threshold_shift_V": -0.335, "largest_force_left_eV_per_angstrom": 0.062, "dopants": {"Li": {"effective_coordination_number": 3.19, "oxygen_bond_angstrom": 1.938, "share_of_its_oxygens_on_Si": 0.5, "share_of_its_oxygens_on_Hf": 0.5}, "Mo": {"effective_coordination_number": 3.94, "oxygen_bond_angstrom": 1.782, "share_of_its_oxygens_on_Si": 0.33, "share_of_its_oxygens_on_Hf": 0.33}}, "Si_O_Si_bridges": 43, "oxygens_on_one_Si": 10, "O_O_bonds": 0}, "structure_from_the_learned_potentials": {"cell_angstrom": [10.5, 10.5, 28.0], "elements": "O O Si O O Si O Si Si O O O Si O O O O O O O O O O Si O O O O O Si Si O Si Si O O O O Si O O O O Si Si O Si Si Si O O Si Si O Si O O O Si O O O Si O Si O O Si O O O Si O O Hf O O O Hf O Hf O O O O O O Hf O O Hf O O O O O Hf O Hf O Hf O Hf O Hf Hf O Hf Hf Hf O Hf O O Hf O O Hf O Hf O Hf O O O O O O O O Hf Hf O Hf O O O O Hf O Hf O O O Li Li Li O Li O Li O O Mo O Li O O O Mo O", "tags": "10111001000001111011110001100110010111100010001010000010110100100001101012122121121112211211112112221122221222212121212211221221111211122221121211111111111111111", "positions_angstrom": [[7.002, 7.906, 11.387], [4.267, 9.809, 8.679], [2.333, 1.353, 11.643], [9.499, 7.499, 15.263], [0.753, 1.842, 11.542], [1.011, 0.326, 6.632], [6.202, 9.382, 6.758], [8.406, 6.329, 14.957], [4.406, 6.244, 7.1], [1.91, 1.123, 5.53], [3.037, 5.492, 7.491], [6.726, 3.792, 5.071], [10.164, 8.204, 6.519], [1.129, 6.462, 9.855], [0.137, 6.115, 17.375], [2.584, 10.421, 12.446], [8.536, 10.371, 13.269], [7.624, 4.59, 7.489], [2.205, 9.066, 10.291], [2.986, 7.692, 12.485], [3.142, 2.43, 12.572], [2.83, 1.07, 10.118], [8.337, 10.475, 7.749], [10.288, 6.881, 9.06], [7.386, 8.302, 8.797], [1.923, 3.999, 9.252], [8.757, 9.771, 10.546], [5.408, 3.419, 7.352], [9.9, 5.67, 8.054], [2.003, 8.896, 11.931], [6.6, 7.295, 12.8], [10.489, 1.35, 7.337], [3.357, 1.663, 6.057], [1.855, 5.129, 10.408], [8.288, 2.269, 6.417], [0.958, 4.524, 11.631], [3.307, 5.547, 10.974], [9.96, 3.166, 13.405], [8.091, 8.405, 10.263], [9.252, 4.658, 5.567], [2.946, 2.609, 7.338], [0.332, 9.541, 5.906], [0.534, 8.834, 12.489], [2.288, 4.052, 7.666], [7.985, 3.82, 6.098], [8.599, 2.178, 9.053], [7.937, 2.92, 10.29], [4.647, 9.438, 7.138], [2.775, 10.175, 9.239], [0.233, 6.815, 5.884], [1.908, 10.267, 7.856], [6.268, 4.406, 8.342], [8.918, 1.454, 7.655], [4.84, 5.424, 5.734], [10.48, 3.258, 11.928], [10.433, 8.205, 8.133], [3.161, 5.14, 13.558], [6.697, 3.875, 9.81], [7.622, 9.087, 7.412], [9.154, 7.074, 10.225], [4.16, 0.255, 6.284], [5.475, 5.844, 8.309], [5.968, 8.016, 15.507], [4.175, 7.852, 6.89], [10.364, 5.351, 6.522], [8.543, 8.26, 6.359], [1.026, 4.237, 6.665], [3.675, 6.191, 12.431], [5.287, 6.37, 12.602], [4.233, 2.712, 5.14], [3.806, 1.567, 15.118], [5.255, 3.833, 5.756], [5.442, 5.967, 17.569], [6.669, 0.788, 22.869], [7.059, 2.521, 18.62], [6.672, 4.287, 22.879], [1.418, 0.785, 22.87], [0.534, 0.773, 19.141], [2.713, 9.528, 22.501], [0.483, 9.44, 17.207], [6.926, 5.938, 18.886], [9.439, 2.535, 21.11], [5.552, 0.557, 18.887], [8.826, 4.86, 15.428], [5.503, 2.631, 17.283], [9.11, 7.787, 22.922], [6.717, 6.034, 20.917], [4.282, 4.31, 17.716], [5.547, 4.191, 19.338], [6.714, 9.537, 20.912], [1.539, 6.015, 18.767], [8.165, 2.179, 16.943], [2.763, 7.709, 19.118], [8.099, 7.546, 18.609], [6.718, 2.544, 20.915], [3.317, 9.669, 17.595], [9.409, 2.829, 15.334], [1.466, 6.031, 20.917], [2.716, 2.531, 22.503], [6.67, 7.788, 22.871], [7.025, 9.506, 18.684], [9.932, 0.922, 15.459], [7.965, 9.534, 22.496], [4.186, 9.53, 21.11], [0.052, 0.785, 21.396], [7.966, 2.533, 22.5], [8.133, 0.763, 19.049], [7.966, 6.034, 22.502], [2.714, 6.029, 22.505], [0.051, 7.784, 21.396], [3.859, 7.781, 22.928], [4.393, 0.892, 17.192], [3.864, 4.28, 22.929], [4.431, 7.53, 15.575], [5.3, 7.782, 21.4], [0.274, 7.879, 19.253], [4.188, 6.032, 21.117], [9.594, 0.705, 17.41], [1.417, 7.781, 22.872], [0.054, 4.285, 21.4], [0.104, 2.765, 17.22], [1.657, 9.412, 18.822], [9.11, 0.782, 22.921], [9.437, 9.535, 21.104], [5.575, 7.921, 19.242], [3.858, 0.776, 22.923], [1.468, 2.541, 20.916], [2.719, 4.266, 18.953], [0.26, 4.363, 19.355], [5.88, 9.115, 16.776], [4.195, 7.701, 17.682], [5.305, 4.284, 21.404], [2.972, 1.946, 17.872], [1.338, 2.719, 18.782], [8.418, 9.568, 17.19], [4.19, 2.534, 21.116], [1.464, 9.532, 20.914], [9.113, 4.282, 22.923], [5.299, 0.782, 21.398], [8.003, 4.334, 18.597], [9.69, 7.874, 17.321], [1.421, 4.284, 22.878], [6.316, 8.412, 13.96], [9.438, 6.034, 21.113], [3.292, 6.042, 15.315], [9.911, 10.168, 11.786], [3.979, 0.262, 13.697], [9.158, 3.736, 11.014], [9.674, 4.502, 17.772], [4.076, 4.115, 15.641], [9.045, 5.83, 11.725], [2.966, 6.057, 17.23], [5.741, 0.45, 13.277], [7.323, 1.09, 13.065], [1.587, 3.192, 14.942], [9.995, 9.11, 14.135], [7.904, 6.39, 13.339], [7.33, 1.906, 11.385], [7.565, 2.298, 14.318], [3.179, 3.175, 14.403], [7.092, 6.861, 15.818]]}, "structure_after_r2SCAN": {"cell_angstrom": [10.5, 10.5, 28.0], "elements": "O O Si O O Si O Si Si O O O Si O O O O O O O O O O Si O O O O O Si Si O Si Si O O O O Si O O O O Si Si O Si Si Si O O Si Si O Si O O O Si O O O Si O Si O O Si O O O Si O O Hf O O O Hf O Hf O O O O O O Hf O O Hf O O O O O Hf O Hf O Hf O Hf O Hf Hf O Hf Hf Hf O Hf O O Hf O O Hf O Hf O Hf O O O O O O O O Hf Hf O Hf O O O O Hf O Hf O O O Li Li Li O Li O Li O O Mo O Li O O O Mo O", "tags": "10111001000001111011110001100110010111100010001010000010110100100001101012122121121112211211112112221122221222212121212211221221111211122221121211111111111111111", "positions_angstrom": [[6.998, 7.976, 11.346], [4.267, 9.809, 8.679], [2.329, 1.401, 11.596], [9.41, 7.609, 15.195], [0.75, 1.89, 11.496], [1.011, 0.326, 6.632], [6.202, 9.382, 6.758], [8.355, 6.41, 14.899], [4.406, 6.244, 7.1], [1.91, 1.123, 5.53], [3.037, 5.492, 7.491], [6.726, 3.792, 5.071], [10.164, 8.204, 6.519], [1.14, 6.481, 9.833], [0.048, 6.229, 17.278], [2.562, 10.475, 12.412], [8.514, 10.39, 13.24], [7.624, 4.59, 7.489], [2.192, 9.094, 10.279], [2.982, 7.735, 12.442], [3.149, 2.492, 12.492], [2.831, 1.096, 10.08], [8.337, 10.475, 7.749], [10.288, 6.881, 9.06], [7.386, 8.302, 8.797], [1.922, 4.0, 9.249], [8.811, 9.785, 10.495], [5.408, 3.419, 7.352], [9.9, 5.67, 8.054], [1.992, 8.942, 11.915], [6.583, 7.35, 12.743], [10.489, 1.35, 7.337], [3.357, 1.663, 6.057], [1.867, 5.151, 10.384], [8.288, 2.269, 6.417], [0.979, 4.559, 11.617], [3.324, 5.592, 10.908], [9.904, 3.218, 13.331], [8.116, 8.43, 10.244], [9.252, 4.658, 5.567], [2.946, 2.609, 7.338], [0.332, 9.541, 5.906], [0.53, 8.872, 12.489], [2.288, 4.052, 7.666], [7.985, 3.82, 6.098], [8.599, 2.178, 9.053], [7.952, 2.951, 10.272], [4.647, 9.438, 7.138], [2.776, 10.189, 9.23], [0.233, 6.815, 5.884], [1.908, 10.267, 7.856], [6.268, 4.406, 8.342], [8.918, 1.454, 7.655], [4.84, 5.424, 5.734], [10.481, 3.305, 11.876], [10.433, 8.205, 8.133], [3.158, 5.187, 13.47], [6.695, 3.885, 9.808], [7.622, 9.087, 7.412], [9.154, 7.078, 10.22], [4.16, 0.255, 6.284], [5.475, 5.844, 8.309], [5.911, 8.084, 15.428], [4.175, 7.852, 6.89], [10.364, 5.351, 6.522], [8.543, 8.26, 6.359], [1.026, 4.237, 6.665], [3.677, 6.246, 12.361], [5.285, 6.414, 12.529], [4.233, 2.712, 5.14], [3.788, 1.646, 15.041], [5.255, 3.833, 5.756], [5.35, 6.069, 17.482], [6.596, 0.9, 22.765], [6.988, 2.622, 18.528], [6.599, 4.399, 22.775], [1.345, 0.898, 22.765], [0.476, 0.884, 19.036], [2.64, 9.64, 22.396], [0.42, 9.53, 17.104], [6.844, 6.04, 18.782], [9.366, 2.648, 21.006], [5.488, 0.685, 18.791], [8.792, 4.948, 15.368], [5.441, 2.741, 17.188], [9.037, 7.9, 22.817], [6.644, 6.146, 20.813], [4.197, 4.405, 17.634], [5.475, 4.301, 19.238], [6.641, 9.65, 20.808], [1.456, 6.123, 18.658], [8.101, 2.272, 16.864], [2.68, 7.818, 19.008], [8.011, 7.66, 18.535], [6.645, 2.656, 20.811], [3.259, 9.8, 17.524], [9.356, 2.914, 15.265], [1.393, 6.144, 20.813], [2.643, 2.644, 22.399], [6.597, 7.901, 22.766], [6.947, 9.616, 18.597], [9.883, 1.016, 15.384], [7.892, 9.646, 22.391], [4.113, 9.642, 21.006], [-0.021, 0.898, 21.291], [7.893, 2.646, 22.395], [8.067, 0.868, 18.974], [7.893, 6.147, 22.398], [2.641, 6.142, 22.4], [-0.022, 7.897, 21.292], [3.786, 7.894, 22.823], [4.319, 1.025, 17.085], [3.791, 4.392, 22.825], [4.368, 7.62, 15.474], [5.227, 7.894, 21.295], [0.194, 7.998, 19.153], [4.115, 6.144, 21.012], [9.53, 0.803, 17.332], [1.344, 7.894, 22.768], [-0.018, 4.397, 21.296], [0.037, 2.882, 17.123], [1.588, 9.523, 18.717], [9.037, 0.894, 22.816], [9.364, 9.648, 21.0], [5.486, 8.033, 19.148], [3.785, 0.889, 22.818], [1.395, 2.654, 20.812], [2.64, 4.385, 18.875], [0.181, 4.474, 19.248], [5.824, 9.183, 16.69], [4.116, 7.808, 17.585], [5.232, 4.396, 21.299], [2.913, 2.107, 17.75], [1.269, 2.838, 18.683], [8.343, 9.68, 17.106], [4.117, 2.646, 21.012], [1.391, 9.645, 20.809], [9.04, 4.395, 22.819], [5.226, 0.894, 21.293], [7.924, 4.446, 18.494], [9.607, 7.985, 17.252], [1.348, 4.396, 22.774], [6.283, 8.47, 13.889], [9.365, 6.147, 21.009], [3.267, 6.111, 15.226], [9.905, 10.192, 11.779], [3.95, 0.323, 13.656], [9.179, 3.794, 10.943], [9.599, 4.614, 17.669], [4.028, 4.211, 15.56], [9.023, 5.839, 11.717], [2.886, 6.154, 17.132], [5.709, 0.47, 13.202], [7.299, 1.105, 13.036], [1.559, 3.254, 14.828], [9.974, 9.189, 14.116], [7.872, 6.437, 13.282], [7.378, 1.935, 11.376], [7.52, 2.334, 14.268], [3.158, 3.259, 14.315], [7.028, 6.92, 15.751]]}, "run_times": ["melt and quench of 2 cells with the learned potential PET-MAD, 64 runs (161 atoms): 2,026 to 5,312 s each on 4 vCPUs (AMD EPYC, Intel Xeon).", "r²SCAN relaxation, 128 runs (161 atoms): 101 to 1,311 s each on 16 vCPUs (AMD EPYC, Intel Xeon).", "HSE06 single point, 4 runs (161 atoms): 416 to 1,036 s each on 16 vCPUs (AMD EPYC, Intel Xeon)."]}